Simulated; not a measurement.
{"formula": "CdSe", "space_group": "P6_3mc", "property": "the optical frequencies, with the atoms that move in each", "method": {"name": "lattice dynamics at Γ, starting from the crystal as relaxed in HSE06+D3", "program": "our DFT code", "run_in": "HSE06+D3", "as_run": ["Our DFT code calculated the vibrations at Γ by perturbation theory in HSE06+D3, for the relaxed crystal. The force constants come from a coarser k-mesh than usual, and are corrected by the change that r²SCAN shows between the two."], "in_general": "The harmonic frequencies at the zone centre of the primitive cell are calculated in the ground state's own method and magnetic order, for a metal or an insulator. They leave out the longitudinal shift, anharmonicity and the rest of the zone, so they can't show that a crystal is stable. Against 15 or more crystals' measurements, r²SCAN's and HSE06's highest frequency was typically 2 or 3% off, more if soft. Our DFT code gives the force constants, or VASP the forces on displaced atoms, from which our own scripts take them. The scripts impose the crystal's symmetry and the acoustic sum rule, and find the modes."}, "notes": ["Our DFT code calculated the vibrations at Γ by perturbation theory in HSE06+D3, for the relaxed crystal. The force constants come from a coarser k-mesh than usual, and are corrected by the change that r²SCAN shows between the two."], "structure": {"cell": {"a": 4.282, "c": 6.994}, "sites": [["Cd", "2b", "1/3", "2/3", 0], ["Se", "2b", "1/3", "2/3", 0.3753]], "relaxed_in": "HSE06+D3", "starting_structure": "a measured one from the Crystallography Open Database"}, "values": {"lowest_optical_vibration_at_Γ_in_cm⁻¹": 32, "highest_vibration_at_Γ_without_the_longitudinal_shift_in_cm⁻¹": 197}, "notes_on_the_results": {"notes": ["Optical vibrations at Γ in cm⁻¹, each with the element that has the largest share of its kinetic energy: 32 (×2, 65% Cd), 127 (85% Cd), 174 (59% Se), 177 (×2, 59% Se), 181 (×2, 65% Se), 197 (85% Se). In a polar crystal these are the transverse frequencies.", "Each element's frequency in cm⁻¹, if one of its atoms moved in every primitive cell, all in step, with the other atoms held, as a root mean square over sites and directions: Cd 117 and Se 149. The root mean square of all the frequencies at Γ, with the three acoustic ones as zero, is 134 cm⁻¹."]}, "run_times": {"this_calculation": ["Our DFT code, HSE06+D3 DFPT Γ-point phonons with their ground state (4 atoms, 196 k-points): 5.0 min on 32 vCPUs (Intel Xeon).", "Our DFT code, r²SCAN DFPT Γ-point phonons with their ground state (4 atoms, 196 k-points): 66 s on 4 vCPUs (Intel Xeon).", "Our DFT code, r²SCAN DFPT Γ-point phonons with their ground state (4 atoms, 320 k-points): 27 s on 16 vCPUs (Intel Xeon).", "Together these used 2.8 vCPU-hours."]}}